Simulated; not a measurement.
{"formula": "HgCdBr2", "space_group": "R-3m", "property": "band gap", "method": {"name": "HSE06, without phonons or spin–orbit coupling, but for the values that name the coupling", "program": "dft", "known_error": "In our tests on 150 semiconductors to which it gave 1 to 4 eV, HSE06 missed the measured gap by 0.3 eV on average, and was up to about 1 eV too narrow in ionic ones."}, "notes": ["HSE06's band edges were sought on its k-mesh, at points where the ground state's bands lie at or near their edges, and where its own levels pointed to a narrower gap. So a place that symmetry doesn't fix is usually taken from those bands, and is only rough.", "The change that spin–orbit coupling makes to the gap is from HSE06 made self-consistent with it.", "Coordinates of k are in the reciprocal axes of the conventional cell."], "caution": "The crystal's structure or ground state is in some doubt; see the notes after the results.", "values": {"band_gap_eV": 2.07, "gap_type": "indirect", "valence_top_at": "near k = (0.33, 0.3, 0.37)", "conduction_bottom_at": "zone-boundary point k = (0, 0, 1.5)", "least_direct_gap_eV": 2.99, "least_direct_gap_at": "zone-boundary point k = (0.5, 0, 0.5)", "band_gap_with_spin_orbit_eV": 2.07, "least_direct_gap_with_spin_orbit_eV": 2.98}, "structure": {"cell": {"a": 3.922, "c": 27.775}, "sites": [["Hg", "3a", 0, 0, 0], ["Cd", "3b", 0, 0, 0.5], ["Br", "6c", 0, 0, 0.2242]], "relaxed_in": "r²SCAN+rVV10", "starting_structure": "a calculated one from the Alexandria database"}, "ground_state": {"method": "r²SCAN+rVV10", "program": "dft", "energy_above_hull_meV_per_atom": 80, "band_gap_eV": 1.85, "band_gap_with_spin_orbit_eV": 1.84, "magnetic_order": "none"}, "notes_on_the_results": {"notes": ["The remaining notes are on the crystal's structure and ground state.", "The crystal's relaxation began in space group C2/m with 4 atoms in the primitive cell, and ended within 0.03 Å of the higher symmetry of space group R-3m.", "The crystal's strongest bonds, judged by their lengths, formed layers before its relaxation, and now form a three-dimensional network."]}, "run_times": {"this_property": ["HSE06 single point with band energies, 2 runs (4 atoms): 14 s (50 k-points, bands at 2 k-points) and 23 s (72 k-points, bands at 4 k-points) on 16 vCPUs (Intel Xeon).", "HSE06+SOC single point with band energies (4 atoms, 50 k-points, bands at 2 k-points): 1.7 min on 16 vCPUs (Intel Xeon).", "Together these used 37 vCPU-minutes."]}}